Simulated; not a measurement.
{"material": "amorphous Hf₇₉Zr₂₁ oxynitride with 7% N", "nominal_atomic_percent": {"Hf": 26.94, "N": 4.61, "O": 61.29, "Zr": 7.16}, "how_its_cells_were_made": "The learned potential PET-MAD-S 1.6 cooled 6 melts of about 98 atoms (starting temperature 4200 to 4500 K) at 94 to 280 K/ps, with its pressure corrected to DFT's, to 45% of their starting temperature, and then to 300 K in a few ps. VASP, in r²SCAN+rVV10 without spin, then relaxed each glass's atoms and volume at 0 K. Springs kept the hot anions from pairing. So fast a quench leaves more disorder than a real glass has, and the composition may really crystallise or unmix.", "cell": "Number 1 of 6. One cell's values scatter about the glass's.", "atoms_in_the_cell": {"Hf": 26, "N": 4, "O": 60, "Zr": 7}, "structure": {"method": "A learned potential's quench, last relaxed in r²SCAN+rVV10 by our DFT code.", "cubic_cell_side_angstrom": 10.629, "positions_angstrom": {"Hf": [[8.75, 8.19, 3.54], [1.41, 4.64, 9.55], [6.59, 3.2, 6.18], [0.48, 2.09, 1.48], [7.02, 5.86, 9.41], [7.86, 0.31, 8.09], [4.2, 6.74, 8.58], [2.75, 2.82, 6.79], [3.09, 5.28, 1.8], [3.08, 10.19, 2.16], [4.83, 3.38, 9.68], [4.22, 7.99, 4.53], [5.66, 7.81, 1.53], [1.15, 4.36, 4.27], [1.38, 0.39, 4.81], [9.91, 5.6, 1.49], [4.72, 0.49, 6.6], [4.95, 2.89, 2.8], [7.86, 0.71, 4.49], [1.94, 7.85, 10.39], [1.2, 7.73, 3.34], [1.19, 0.29, 8.85], [4.48, 10.41, 9.75], [1.83, 6.63, 6.4], [6.71, 8.37, 6.53], [8.36, 3.15, 2.67]], "N": [[0.54, 9.06, 9.5], [2.3, 8.17, 1.68], [8.09, 2.35, 7.5], [7.89, 10.08, 6.07]], "O": [[9.94, 0.77, 5.12], [8.67, 5.28, 3.19], [8.41, 6.36, 0.24], [2.99, 3.87, 3.28], [8.23, 2.73, 4.7], [5.56, 6.73, 10.51], [4.35, 3.77, 0.99], [7.02, 3.86, 9.8], [5.45, 3.9, 4.57], [2.94, 3.48, 8.84], [3.63, 7.47, 6.7], [4.71, 9.01, 2.86], [5.9, 7.08, 5.09], [4.69, 6.31, 2.69], [8.45, 8.86, 8.14], [0.36, 6.39, 10.44], [2.75, 0.02, 0.17], [2.49, 9.39, 4.1], [6.83, 1.65, 2.63], [9.26, 3.74, 0.81], [3.03, 5.93, 10.5], [1.26, 2.47, 5.14], [0.31, 6.26, 4.87], [5.91, 10.23, 8.1], [3.28, 0.44, 8.18], [3.19, 1.14, 5.56], [2.3, 4.66, 6.12], [10.51, 3.42, 2.98], [10.49, 9.01, 4.4], [7.14, 7.3, 2.68], [1.13, 2.04, 7.6], [8.42, 7.57, 5.47], [0.03, 7.42, 7.08], [5.8, 9.7, 0.6], [1.19, 5.72, 2.52], [1.39, 0.72, 2.67], [2.12, 6.21, 8.34], [4.16, 1.14, 2.57], [1.46, 3.85, 0.76], [7.93, 9.89, 3.05], [8.52, 9.16, 0.39], [8.62, 6.21, 8.25], [0.25, 1.55, 10.2], [10.33, 3.97, 8.74], [8.06, 1.08, 9.99], [10.05, 7.54, 2.24], [5.25, 5.0, 8.47], [7.44, 5.04, 5.83], [6.12, 1.36, 5.37], [1.22, 10.03, 6.6], [4.87, 2.58, 7.24], [9.23, 1.37, 1.93], [5.31, 1.55, 10.04], [2.64, 6.76, 4.43], [10.23, 4.2, 5.93], [6.6, 4.15, 2.33], [5.13, 9.41, 5.68], [6.12, 7.34, 8.1], [9.89, 0.39, 7.85], [3.69, 8.45, 9.51]], "Zr": [[6.64, 5.53, 3.87], [9.45, 7.94, 9.69], [8.83, 2.94, 9.58], [10.03, 2.3, 6.51], [9.28, 5.89, 6.36], [7.61, 0.12, 1.11], [9.95, 9.3, 6.52]]}}, "density": {"method": "The volume that VASP's r²SCAN+rVV10 gave after the learned potential's quench.", "known_error": "It was 4% from the measured density (root mean square) in 45 oxide glasses and dense films.", "g_per_cm3": 8.71}, "thermal_conductivity": {"method": "Calculated by the harmonic theory of Allen and Feldman, in r²SCAN+rVV10 without spin, by our plane-wave PAW DFT code. That relaxed the cell's atoms again at its volume, to 0.003 eV/Å, and found its force constants by perturbation theory, at 500 eV and Γ. They were interpolated to 4×4×4 wavevectors, with the long-ranged forces of the Born charges. A mode's diffusivity sums its couplings to the others by the heat flux, and we gave that sum's delta function a Gaussian's standard deviation of 1.1 meV, which is four spacings of the lower half of the modes. The modes have Bose–Einstein statistics, and the structure is frozen at every temperature. Anharmonicity, the long free paths of sound waves, any electrons' heat and a film's interfaces are left out.", "known_error": "It usually reads low, and it failed its check on films. For about 55 bulk oxide glasses at room temperature, it gave a median 0.8 of the measured value, and 0.65 to 1.1 for eight in ten. About a quarter of those were measured as diffusivities, which we multiplied by our own heat capacities. For 19 oxide and nitride films the median was 0.8 too, but that range was 0.5 to 1.6, and it predicted the changes between one laboratory's films no better than assuming none. In–Zn and In–Ga–Zn oxides read 0.45 to 0.75, and no oxide of Hf or Zr could be checked. Other temperatures are nearly unchecked, and the cold values can be much lower still, as Si₃N₄'s was at 100 K.", "cautions": ["Some of these results are doubtful; see the notes after them."], "at_300_k_w_per_m_k": 0.888, "along_x_y_and_z_at_300_k_w_per_m_k": [0.901, 0.924, 0.84], "by_temperature_w_per_m_k": {"100 K": 0.436, "150 K": 0.604, "200 K": 0.731, "250 K": 0.823, "300 K": 0.888, "400 K": 0.97, "500 K": 1.02, "600 K": 1.04}, "notes_on_the_results": {"cautions": ["In this cell, some interpolated modes away from Γ are imaginary, and are left out."]}}, "dielectric_response": {"method": "Perturbation theory in r²SCAN+rVV10 by our DFT code, on a shifted 2×2×2 mesh, with the ions' part from the harmonic modes at Γ. One soft mode can dominate that part in a cell.", "known_error": "These weren't themselves checked against measurements. In 356 oxide cells both constants were a median 2% above those of a method in VASP, whose static constant erred by about 25% against measured oxides. That one was 1.6 to 1.8 times too high for five of nine films with much La or Zr, and only 0.4 to 0.6 of the four highest measured constants, those of Nb₂O₅, SrTa₂O₆, LaLuO₃ and a bismuth borate.", "electronic_dielectric_constant": 4.71, "static_dielectric_constant": 23.5, "mean_born_charges_e": {"Hf": 5.08, "N": -3.24, "O": -2.59, "Zr": 5.16}}, "notes_on_the_results": {"remarks": ["2 of the 6 melts showed Bragg peaks at first, and ended amorphous only when cooled again, faster."]}, "run_times": ["r²SCAN+rVV10 relaxation, perturbation theory with a field and Allen–Feldman sums in our DFT code (97 atoms): 736 s on 16 vCPUs (AMD EPYC)."]}